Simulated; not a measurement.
{"formula": "CuS2O6F2", "space_group": "P-1", "property": "Bader charges", "method": {"name": "r²SCAN+U+rVV10 (U = 3 eV on Cu), with Bader's analysis of the density", "program": "our DFT code", "known_error": "In our tests on over 100 crystals, our DFT code's and VASP's mean charges of an element differed by 0.01 e in the median, and by about 0.3 e at most, in perchlorates, where our DFT code's match a calculation with all the electrons."}, "notes": ["A Bader charge is not an oxidation state: in a salt it's usually smaller, and in an alloy it also counts how the atoms share the space.", "Our own script averages the atoms' charges, and gives any maximum of the density on a bond between two like atoms of a non-metal or metalloid to those atoms.", "The remaining notes are on the crystal's structure and ground state.", "In our tests on ten oxides and oxychlorides of divalent Cu, the gap in r²SCAN with a U missed measured ones by 0.4 eV on average, and was from 1.0 too narrow to 0.4 too wide.", "r²SCAN+U+rVV10 can choose the wrong magnetic order, or give one to a crystal that really has none.", "With a U, an order of the d orbitals can distort a crystal far more than it really does."], "caution": "The crystal's structure or ground state is in some doubt; see the notes after the results.", "values": {"mean_charges_e": {"Cu": 1.43, "S": 4.1, "O": -1.36, "F": -0.72}, "mean_basin_volumes_Å3": {"Cu": 8.8, "S": 3.6, "O": 14.9, "F": 14.6}}, "structure": {"cell": {"a": 4.766, "b": 4.928, "c": 6.741, "alpha": 92.16, "beta": 91.14, "gamma": 117.68}, "sites": [["Cu", "1a", 0, 0, 0], ["S", "2i", 0.3395, 0.6746, 0.7682], ["O", "2i", 0.0616, 0.7058, 0.8235], ["O", "2i", 0.3221, 0.3831, 0.8054], ["O", "2i", 0.3621, 0.0558, 0.1743], ["F", "2i", 0.3285, 0.6842, 0.5378]], "relaxed_in": "r²SCAN+U+rVV10 (U = 3 eV on Cu)", "starting_structure": "a calculated one from the Alexandria database"}, "ground_state": {"method": "r²SCAN+U+rVV10", "program": "our DFT code", "energy_above_hull_meV_per_atom": 0, "magnetic_order": "ferromagnetic", "kind_of_order_is_decided_in_this_method": false}, "notes_on_the_results": {"notes": ["The basins leave out 4% of the cell, where the density is under 0.001 electrons per bohr³.", "The remaining notes are on the crystal's structure and ground state.", "The crystal's relaxation began in space group P-3 with 11 atoms in the primitive cell, and didn't keep that symmetry.", "The magnetic order is undecided, since the lowest states are too close to rank with confidence.", "The gap depends on the order: in r²SCAN+U+rVV10 and on the same k-points, another state, with opposed spins and no net moment, has a gap that is 0.13 eV wider."]}, "run_times": {"this_property": ["Our DFT code, r²SCAN+U+rVV10 single point with Bader charges (11 atoms, 320 k-points, spin-polarised): 38 s on 16 vCPUs (AMD EPYC)."]}}